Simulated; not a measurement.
{"formula": "Sr2RhAu3Sn4", "space_group": "P-4m2", "property": "orbital make-up of the electronic states", "method": {"name": "r²SCAN, with Löwdin's projections of the states", "program": "our DFT code", "known_error": "In our tests on 61 crystals, our DFT code and VASP agreed within 0.05 eV on a centre and 1 point on a share nine times in ten, but another choice of orbitals often changes a share by 10 to 60% of itself, and typically moves a centre by 0.1 eV, or by 0.3 for an early metal's d and 0.7 for a metal's p."}, "notes": ["Our DFT code projects the states on free atoms' orbitals, made orthogonal by Löwdin's method, and our own script averages over energy, so counts and shares are approximate.", "A shell's centre is the mean energy of the middle 80% of its filled states, over all its element's atoms, and its marks are the means around their 10% and 90% points. Its count includes its share of the bonds, so a formally empty shell has one too.", "Energies are from the Fermi level, and states are counted down to −12 eV, or −17 for Sn 5s and Sn 5p. A shell may have gaps between its marks, so its centre is a mean and needn't be a level. Weight in a distant band can pull a mark far out, and the centre too.", "Densities of states are of both spins, and are converged to about 5%, except beside narrow peaks and in dips. Those at the Fermi level are averaged over about 0.1 eV, so beside a steep edge they take in its tail.", "The rest of the states lies in shells that aren't named, such as most elements' outer s, or in no orbital, as between the atoms. Most metals' empty p shells aren't projected on, so their neighbours' counts and shares take in part of that weight.", "The empty d shell of Sr is projected on for the shares, and not for the counts.", "The d shell of Sr is wide enough to take in part of the neighbours' states, so its weight at the Fermi level can be too high.", "These states are calculated without spin–orbit coupling, which would split Au 5d and Sn 5p."], "values": {"filled_shells": {"Rh 4d": {"electrons_per_atom": 8.6, "centre_eV": -2.05, "lower_mark_eV": -3.4, "upper_mark_eV": -0.7}, "Au 5d": {"electrons_per_atom": 9.7, "centre_eV": -5.18, "lower_mark_eV": -6.1, "upper_mark_eV": -3.8}, "Sn 5s": {"electrons_per_atom": 1.6, "centre_eV": -7.57, "lower_mark_eV": -9.8, "upper_mark_eV": -2.3}, "Sn 5p": {"electrons_per_atom": 3.1, "centre_eV": -3.11, "lower_mark_eV": -6.4, "upper_mark_eV": -0.6}}, "states_at_the_fermi_level_per_eV_per_atom": 0.5, "mean_states_per_eV_per_atom_in_ranges_from_the_fermi_level": {"−1.5 to 0 eV": 0.51, "−0.3 to 0 eV": 0.47, "0 to 0.3 eV": 0.48, "0 to 1.5 eV": 0.37}, "shares_at_the_fermi_level_percent": {"Sn 5p": 40, "Rh 4d": 19, "Sr 4d": 18, "Au 5d": 7, "Sn 5s": 7, "the rest": 10}, "states_at_the_fermi_level_per_eV_per_atom_of_its_element": {"Sr 4d": 0.44, "Rh 4d": 0.94, "Au 5d": 0.12, "Sn 5s": 0.085, "Sn 5p": 0.5}}, "structure": {"cell": {"a": 4.663, "c": 11.24}, "sites": [["Sr", "2g", 0, 0.5, 0.2407], ["Rh", "1a", 0, 0, 0], ["Au", "1b", 0.5, 0.5, 0], ["Au", "2g", 0, 0.5, 0.6418], ["Sn", "1c", 0.5, 0.5, 0.5], ["Sn", "1d", 0, 0, 0.5], ["Sn", "2g", 0, 0.5, 0.8816]], "relaxed_in": "r²SCAN", "starting_structure": "a calculated one from the Alexandria database"}, "ground_state": {"method": "r²SCAN", "program": "our DFT code", "energy_above_hull_meV_per_atom": 52, "magnetic_order": "none"}, "notes_on_the_results": {"notes": ["Within 1.5 eV of the Fermi level the density of states, per eV and atom and averaged over about 0.1 eV, is highest (0.65) at the lower end of that range. Within 1.5 eV of the Fermi level it is lowest (0.22) at +1.45 eV."]}, "run_times": {"this_property": ["Our DFT code, r²SCAN single point with density of states, 2 runs (10 atoms, 256 k-points, 1,176-point k-mesh for the density of states): 41 to 43 s each on 16 vCPUs (AMD EPYC).", "Of these, the runs added for the analysis of the shells (methods run: r²SCAN) used 11 vCPU-minutes.", "Of these, the runs added for the analysis of the Fermi level (methods run: r²SCAN) used 11 vCPU-minutes.", "A calculation may also rest on runs that weren't added for it."]}}